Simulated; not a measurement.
{"material": "amorphous C₉₄H₆ at 3.468 g/cm³", "nominal_atomic_percent": {"C": 94.0, "H": 6.0}, "how_its_cells_were_made": "Learned potentials (NEPs) cooled 6 melts of about 102 atoms (starting temperature 4000 K) at 35 to 140 K/ps, at the stated density. Of several coolings of each, the amorphous one of lowest energy was annealed by the learned potential PET-MAD. The amorphous ones were 6 from NEP89. VASP, in r²SCAN+rVV10 without spin, then relaxed each glass's atoms at 0 K. Springs hindered gas molecules from forming while it was hot. The density is an input. So fast a quench leaves far more dangling bonds than a real film has, and the composition may really crystallise or unmix.", "cells": 6, "density": {"method": "It's an input.", "g_per_cm3": 3.47}, "pressure": {"method": "The static pressure at that density, in r²SCAN+rVV10 by our DFT code.", "known_error": "It was within 1.5 GPa of VASP's in 19 films. It depends on the quench, and isn't a prediction of a deposited film's stress.", "caution": "Some of these results are doubtful; see the notes after them.", "gpa": 35.5, "notes_on_the_results": {"caution": ["At this density the quenched network is strongly compressed, so the values below aren't those of a film that is free of stress."]}}, "thermal_conductivity": {"method": "Calculated by the harmonic theory of Allen and Feldman, in r²SCAN+rVV10 without spin, by our plane-wave PAW DFT code. That relaxed each cell's atoms again at its volume, to 0.003 eV/Å, and found its force constants by perturbation theory, at 500 eV and the k-point (¼, ¼, ¼). They were interpolated to 4×4×4 wavevectors, with the long-ranged forces of the Born charges. Those forces are left out in cells 1, 2, 3, 5 and 6, where the filled and empty levels at that k-point, which may be a defect's, lie within 0.5 eV, and the levels there are smeared by 0.05 eV. A mode's diffusivity sums its couplings to the others by the heat flux, and we gave that sum's delta function a Gaussian's standard deviation of 3.3 to 3.4 meV, which is four spacings of the lower half of the modes. The modes have Bose–Einstein statistics, and the structure is frozen at every temperature. Anharmonicity, the long free paths of sound waves, any electrons' heat and a film's interfaces are left out.", "known_error": "It failed its check, and can read far too low. For 17 films of silicon nitride, silicon and carbon at room temperature, it gave a median 0.7 of the measured value, and 0.4 to 1.0 for eight in ten. It told them apart no better than one constant does. Hydrogenated silicon came out at a third of the measured value, and a bulk diamond-like carbon at under a tenth. Three carbon films read 0.8 to 1.5 at room temperature, and 0.4 to 0.9 at 100 K.", "numerical_tests": "In tests on ten networks' cells, more k-points moved the value at 300 K by 1% or less, and the Born charges' forces by up to 3%. Twice the atoms raised silicon's by 11%. VASP's force constants, with our own sum, agreed within about 1% in one cell.", "cautions": ["Some of these results are doubtful; see the notes after them."], "at_300_k_w_per_m_k": 2.65, "its_standard_error_over_the_cells": 0.03, "by_cell_at_300_k_w_per_m_k": {"1": 2.78, "2": 2.61, "3": 2.59, "4": 2.6, "5": 2.58, "6": 2.72}, "thermal_diffusivity_at_300_k_mm2_per_s": 1.37, "by_temperature_w_per_m_k": {"100 K": 0.466, "150 K": 0.996, "200 K": 1.58, "250 K": 2.14, "300 K": 2.65, "400 K": 3.44, "500 K": 3.99, "600 K": 4.36}, "notes_on_the_results": {"cautions": ["In every cell, halving or doubling the Gaussian changes the value at 300 K by 20 to 25%.", "In every cell, halving or doubling the Gaussian changes the value at 100 K by 57 to 64%."]}}, "minimum_thermal_conductivity": {"method": "Cahill and Pohl's formula, for comparison, with the speeds of sound from Voigt's averages of VASP's r²SCAN+rVV10 elastic constants. For those a learned potential proposed how the ions follow a strain.", "known_error": "For 17 films, the value at 300 K was a median 0.75 of the measured one, and 0.55 to 1.5 for eight in ten. It told them apart no better than one constant does.", "longitudinal_and_transverse_speeds_km_per_s": [17.3, 11.0], "at_300_k_w_per_m_k": 1.8, "at_high_temperature_w_per_m_k": 7.1}, "thermodynamics": {"method": "Our harmonic sums over the same r²SCAN+rVV10 modes of our DFT code, at constant volume.", "known_error": "They weren't checked against measurements. They leave out anharmonicity, expansion, the glass transition and the configurational entropy.", "heat_capacity_j_per_g_k": {"100 K": 0.0318, "150 K": 0.11, "200 K": 0.234, "250 K": 0.388, "300 K": 0.555, "400 K": 0.881, "500 K": 1.15, "600 K": 1.36}, "vibrational_entropy_at_300_k_j_per_k_and_mole_of_atoms": 2.69, "zero_point_energy_mev_per_atom": 194.0}, "vibrations": {"method": "Our sums over the same harmonic r²SCAN+rVV10 modes and Allen–Feldman diffusivities of our DFT code, with the cells pooled. A participation ratio is 1 where all atoms share a mode's energy equally.", "known_error": "They weren't checked against measurements. In four cells of various glasses, VASP's wavenumbers agreed within about 5 cm⁻¹ (root mean square). So small a cell describes the lowest band poorly, and overstates a localised mode's participation ratio.", "columns": ["per cent of the modes", "their mean diffusivity in mm²/s", "per cent of the conductivity at 300 K", "their mean participation ratio at Γ", "per cent of the infrared intensity at Γ, by the Born charges of cell 4"], "by_wavenumber_per_cm": {"0 to 200": [0.4, 10.401, 10.5, null, 0.0], "200 to 400": [3.3, 3.476, 27.0, 0.41, 2.6], "400 to 600": [10.5, 1.449, 27.4, 0.51, 8.3], "600 to 800": [15.7, 1.067, 20.4, 0.54, 10.7], "800 to 1000": [16.7, 0.824, 10.4, 0.52, 14.7], "1000 to 1200": [19.6, 0.401, 3.4, 0.45, 16.7], "1200 to 1400": [21.6, 0.164, 0.8, 0.35, 27.4], "1400 to 1600": [9.4, 0.047, 0.1, 0.13, 11.5], "1600 to 1800": [0.7, 0.002, 0.0, 0.03, 1.1], "1800 to 2000": [0.2, 0.0, 0.0, 0.02, 1.2], "2800 to 3000": [0.1, 0.0, 0.0, 0.01, 1.5], "3000 to 3200": [0.5, 0.001, 0.0, 0.01, 2.8], "3200 to 3400": [0.9, 0.001, 0.0, 0.01, 0.7], "3400 to 3600": [0.4, 0.0, 0.0, 0.01, 0.9], "3600 to 3800": [0.1, 0.0, 0.0, 0.01, 0.0]}}, "run_times": ["r²SCAN+rVV10 relaxation, perturbation theory and Allen–Feldman sums in our DFT code, 5 runs (102 to 103 atoms): 227 to 266 s each on 16 vCPUs (AMD EPYC).", "r²SCAN+rVV10 relaxation, perturbation theory with a field and Allen–Feldman sums in our DFT code (102 atoms): 298 s on 16 vCPUs (AMD EPYC)."]}